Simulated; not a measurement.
{"material": "amorphous SiO₂/largely crystalline HfO₂ with an oxide layer of 75% B and 25% Tm", "family": "dipole layers between amorphous silica and largely crystalline hafnia", "design": {"dopant": "Tm", "codopant": "B", "share": 75}, "added_cations_1e14_per_cm2": {"B": 5.44, "Tm": 1.81}, "method": "Learned potentials made this structure. NEP89 quenched the two films, and PET-MAD relaxed them, and then, with every mass set to 25 u, melted the middle of the stack at 5000 K, held it at 3200 K for 4.5 ps, cooled it to 1400 K in 9 ps and then to 100 K, and relaxed it. r²SCAN in our DFT code at 500 eV (PAW, Γ point, dipole correction) then relaxed it for up to 12 steps, towards 0.12 eV/Å. Atoms tagged 0 stayed where the potentials put them, and those tagged 2 moved as one body. The undoped stacks' and crystalline oxides' values were calculated beforehand in our DFT code, with the same PAW files. A threshold shift is the vacuum step of a blank, which is the same stack with a layer of HfO₂, less this stack's. The learned potential is poor for open 4f shells, so it melted Lu in place of Tm, and only the DFT relaxation tells the two apart. There Tm is trivalent, with its 4f electrons held in the core, so their levels are left out of the gap.", "check_against_measurements": "This method missed its check: for six elements, differences between mean shifts were 0.32 V off, where 0.25 was allowed and predicting no change gives 0.44. That supports a large change's direction, and not its size. The other quantities are unchecked. No measured shift was compared for B. No measured shift was compared for Tm.", "limits": "There is no silicon channel, gate metal or fixed charge, and the layer was put at the interface by hand. The potentials have no explicit long-range electrostatics. PET-MAD's energies favour large dipoles more than r²SCAN's do, so it probably exaggerates differences between layers. The slab's free faces can set its gap. The melt's height is fixed by an assumed volume for each oxide, which the added thickness mostly repeats.", "note": "This is one small glass. Its step scatters from glass to glass by 0.6 to 1.2 V, depending on the layer, so only the mean of many is a prediction. A state's shares are as our DFT code divides it among the atoms, and another division would give other shares.", "caution": "Some of these results are doubtful; see the notes after them.", "zero_of_the_shifts": "The blank only adds HfO₂ to HfO₂, which should shift nothing, yet its vacuum step lies 0.26 ± 0.05 V from that of the stack with no layer, for an unknown cause. So the zero of these shifts is unsure by about that much, and those from the blank were mostly more negative than the measured ones. This layer's mean shift is negative from the blank and positive from the stack with no layer, so the calculation doesn't show which way it moves a threshold.", "threshold_shift_of_all_cells_V": {"mean": -0.228, "standard_error": 0.086, "cells": 127, "mean_from_the_stack_with_no_layer": 0.036}, "r2SCAN": {"vacuum_step_hafnia_less_silica_eV": -0.023, "slab_gap_eV": 3.981, "highest_filled_state_shares": {"Si": 0.0, "O": 0.95, "Hf": 0.05, "B": 0.0, "Tm": 0.0}, "lowest_empty_state_shares": {"Si": 0.04, "O": 0.55, "Hf": 0.39, "B": 0.01, "Tm": 0.01}, "threshold_shift_V": -1.999, "largest_force_left_eV_per_angstrom": 0.865, "dopants": {"B": {"effective_coordination_number": 2.97, "oxygen_bond_angstrom": 1.381, "share_of_its_oxygens_on_Si": 0.33, "share_of_its_oxygens_on_Hf": 0.61}, "Tm": {"effective_coordination_number": 5.5, "oxygen_bond_angstrom": 2.224, "share_of_its_oxygens_on_Si": 0.1, "share_of_its_oxygens_on_Hf": 0.8}}, "Si_O_Si_bridges": 44, "oxygens_on_one_Si": 8, "O_O_bonds": 0}, "structure_from_the_learned_potentials": {"cell_angstrom": [10.5, 10.5, 29.0], "elements": "Si O O Si O O Si O O O O O O O O O O O Si Si O Si O O O O Si Si O O Si O O Si Si O Si O Si Si O O O O Si Si O O O O O O O Si Si O O O Si Si Si O O Si O O O Si O O O Si O Hf Hf O Hf O O O Hf O O Hf O O O O O O Hf Hf Hf O O O O Hf O Hf Hf O O Hf Hf O O Hf O Hf Hf O Hf O Hf O Hf O O O O O Hf O O Hf O O O Hf O O O O O O O O O O O Hf O Hf O O O O B O B Tm O B O B O O Tm B O O O B", "tags": "11011001011100100110111101100100010001010000011110010010001101101000101011122212211221222112121122221112122112222112111122112212112121122122111211111111111111111111", "positions_angstrom": [[5.307, 9.558, 11.086], [3.618, 6.84, 9.794], [6.627, 9.704, 5.545], [1.554, 0.474, 11.343], [7.897, 6.311, 12.41], [6.718, 4.893, 7.739], [4.509, 2.993, 8.452], [5.883, 2.925, 9.303], [7.6, 8.615, 7.836], [0.319, 0.094, 12.293], [5.412, 5.798, 11.445], [8.331, 9.959, 13.159], [5.556, 5.339, 5.401], [1.045, 4.351, 6.062], [4.138, 9.932, 10.057], [8.348, 3.036, 8.402], [1.243, 9.675, 5.676], [7.523, 4.646, 10.354], [1.196, 6.16, 11.342], [0.204, 8.68, 6.452], [4.782, 8.201, 11.801], [9.619, 0.387, 13.289], [5.443, 0.149, 12.332], [0.801, 7.293, 10.239], [4.457, 6.346, 7.521], [9.178, 1.916, 12.97], [4.116, 6.779, 11.329], [7.862, 9.688, 6.621], [9.864, 2.401, 6.365], [1.178, 4.672, 10.629], [4.021, 10.445, 8.561], [7.293, 3.114, 5.954], [2.915, 6.08, 5.428], [0.794, 3.169, 10.061], [3.371, 5.82, 8.584], [4.822, 3.277, 6.872], [7.117, 3.914, 8.982], [0.112, 6.32, 12.547], [1.555, 5.878, 6.318], [6.996, 5.989, 11.091], [3.652, 4.265, 9.001], [3.831, 10.454, 5.441], [1.917, 5.953, 7.899], [3.85, 1.557, 8.651], [6.113, 4.17, 6.4], [4.118, 0.866, 13.129], [7.214, 7.133, 9.976], [9.261, 4.146, 12.607], [6.699, 9.585, 10.283], [1.891, 1.73, 6.294], [5.171, 9.845, 7.58], [2.843, 0.318, 12.324], [8.015, 0.734, 7.11], [0.844, 2.901, 6.798], [9.232, 5.66, 13.085], [9.223, 9.119, 5.944], [2.683, 10.059, 7.726], [0.941, 3.118, 8.412], [0.297, 8.728, 9.654], [7.717, 8.581, 9.478], [2.395, 0.167, 6.239], [2.685, 6.412, 12.037], [10.252, 0.377, 14.826], [8.362, 2.306, 6.931], [1.335, 9.857, 10.195], [4.749, 7.971, 5.522], [0.517, 7.113, 6.06], [4.431, 6.442, 5.907], [9.213, 8.91, 10.028], [0.293, 8.938, 8.059], [1.713, 1.961, 10.692], [5.069, 9.499, 5.98], [7.058, 8.362, 15.107], [5.773, 9.432, 19.051], [9.148, 9.074, 18.753], [3.621, 9.09, 21.779], [4.738, 7.342, 22.068], [6.103, 0.339, 23.54], [4.715, 10.143, 17.489], [3.619, 5.595, 21.78], [4.736, 0.341, 22.065], [7.475, 3.921, 19.983], [4.352, 0.172, 14.577], [7.402, 9.084, 23.169], [3.621, 2.093, 21.778], [2.462, 6.61, 19.203], [8.871, 5.588, 21.78], [6.147, 2.085, 21.582], [8.546, 0.335, 23.591], [7.185, 0.891, 15.364], [6.648, 10.011, 14.24], [2.153, 9.089, 23.173], [1.521, 4.878, 19.729], [3.297, 3.842, 23.592], [9.778, 10.36, 17.027], [5.314, 2.654, 18.494], [8.546, 3.833, 23.59], [4.736, 3.843, 22.066], [8.551, 7.336, 23.597], [7.398, 2.084, 23.166], [4.069, 5.994, 15.413], [9.62, 7.683, 17.044], [2.434, 3.288, 14.307], [2.15, 2.091, 23.168], [2.028, 3.696, 16.17], [0.854, 3.841, 23.542], [8.872, 9.084, 21.779], [1.086, 7.198, 17.413], [4.564, 7.77, 19.574], [9.99, 7.336, 22.071], [9.986, 3.836, 22.066], [0.901, 9.08, 21.589], [7.401, 5.585, 23.169], [2.137, 0.25, 19.31], [7.679, 7.114, 16.503], [3.302, 7.343, 23.599], [6.919, 2.05, 19.526], [7.973, 3.709, 15.45], [0.363, 5.492, 18.203], [4.915, 0.532, 19.945], [6.149, 9.082, 21.585], [6.109, 7.336, 23.542], [3.448, 1.673, 18.74], [10.238, 0.041, 19.833], [6.104, 3.839, 23.54], [2.15, 5.591, 23.172], [3.162, 7.996, 17.576], [0.897, 2.085, 21.584], [4.235, 4.768, 13.84], [8.784, 5.298, 19.429], [6.148, 5.586, 21.584], [1.321, 9.42, 16.015], [0.899, 5.585, 21.586], [7.214, 8.281, 18.047], [7.857, 2.457, 17.829], [3.296, 0.342, 23.59], [8.87, 2.084, 21.776], [5.929, 6.013, 16.156], [0.859, 7.336, 23.547], [0.855, 0.341, 23.541], [7.537, 10.488, 19.284], [3.418, 9.502, 16.096], [7.898, 5.406, 17.665], [9.986, 0.335, 22.067], [9.266, 7.29, 19.874], [2.023, 5.926, 16.06], [2.479, 1.93, 16.995], [2.723, 3.422, 19.377], [0.143, 10.138, 15.994], [4.318, 2.466, 13.126], [3.456, 7.486, 18.834], [8.853, 1.795, 16.194], [3.952, 7.984, 15.051], [9.444, 2.924, 12.084], [3.951, 4.27, 16.538], [9.177, 4.33, 15.356], [9.169, 5.648, 14.736], [10.325, 3.683, 15.78], [6.359, 3.976, 16.988], [0.982, 10.064, 19.38], [0.785, 8.821, 18.738], [9.867, 2.766, 10.78], [10.203, 3.983, 20.01], [3.67, 3.537, 13.749]]}, "structure_after_r2SCAN": {"cell_angstrom": [10.5, 10.5, 29.0], "elements": "Si O O Si O O Si O O O O O O O O O O O Si Si O Si O O O O Si Si O O Si O O Si Si O Si O Si Si O O O O Si Si O O O O O O O Si Si O O O Si Si Si O O Si O O O Si O O O Si O Hf Hf O Hf O O O Hf O O Hf O O O O O O Hf Hf Hf O O O O Hf O Hf Hf O O Hf Hf O O Hf O Hf Hf O Hf O Hf O Hf O O O O O Hf O O Hf O O O Hf O O O O O O O O O O O Hf O Hf O O O O B O B Tm O B O B O O Tm B O O O B", "tags": "11011001011100100110111101100100010001010000011110010010001101101000101011122212211221222112121122221112122112222112111122112212112121122122111211111111111111111111", "positions_angstrom": [[5.254, 9.572, 11.068], [3.646, 6.835, 9.787], [6.627, 9.704, 5.545], [1.395, 0.485, 11.339], [7.912, 6.225, 12.421], [6.718, 4.893, 7.739], [4.509, 2.993, 8.452], [5.884, 2.923, 9.297], [7.6, 8.615, 7.836], [0.107, 0.201, 12.236], [5.398, 5.798, 11.482], [8.103, 9.879, 13.062], [5.556, 5.339, 5.401], [1.045, 4.351, 6.062], [4.071, 9.89, 10.038], [8.348, 3.036, 8.402], [1.243, 9.675, 5.676], [7.515, 4.649, 10.349], [1.169, 6.173, 11.334], [0.204, 8.68, 6.452], [4.782, 8.211, 11.8], [9.33, 0.393, 13.179], [5.278, 0.222, 12.257], [0.745, 7.272, 10.206], [4.457, 6.346, 7.521], [8.804, 1.884, 12.778], [4.109, 6.787, 11.335], [7.862, 9.688, 6.621], [9.864, 2.401, 6.365], [1.178, 4.681, 10.622], [4.021, 10.445, 8.561], [7.293, 3.114, 5.954], [2.915, 6.08, 5.428], [0.774, 3.182, 10.057], [3.371, 5.82, 8.584], [4.822, 3.277, 6.872], [7.117, 3.914, 8.982], [0.104, 6.335, 12.549], [1.555, 5.878, 6.318], [6.981, 5.977, 11.116], [3.652, 4.265, 9.001], [3.831, 10.454, 5.441], [1.917, 5.953, 7.899], [3.85, 1.557, 8.651], [6.113, 4.17, 6.4], [3.913, 0.824, 13.089], [7.166, 7.14, 10.008], [9.393, 4.101, 12.605], [6.642, 9.606, 10.258], [1.891, 1.73, 6.294], [5.171, 9.845, 7.58], [2.65, 0.206, 12.322], [8.015, 0.734, 7.11], [0.844, 2.901, 6.798], [9.263, 5.603, 13.094], [9.223, 9.119, 5.944], [2.683, 10.059, 7.726], [0.941, 3.118, 8.412], [0.238, 8.71, 9.65], [7.661, 8.581, 9.483], [2.395, 0.167, 6.239], [2.647, 6.493, 11.998], [9.915, 0.375, 14.733], [8.362, 2.306, 6.931], [1.231, 9.855, 10.209], [4.749, 7.971, 5.522], [0.517, 7.113, 6.06], [4.431, 6.442, 5.907], [9.159, 8.894, 10.016], [0.293, 8.938, 8.059], [1.676, 1.964, 10.695], [5.069, 9.499, 5.98], [6.648, 8.309, 14.982], [5.294, 9.312, 19.022], [8.604, 8.989, 18.595], [3.039, 9.01, 21.568], [4.157, 7.261, 21.857], [5.522, 0.258, 23.33], [4.25, 10.065, 17.41], [3.038, 5.515, 21.569], [4.154, 0.26, 21.854], [6.961, 3.83, 19.869], [4.161, 0.054, 14.487], [6.82, 9.004, 22.958], [3.039, 2.012, 21.567], [1.981, 6.42, 18.962], [8.29, 5.507, 21.569], [5.566, 2.004, 21.371], [7.964, 0.254, 23.38], [6.87, 0.909, 15.222], [6.387, 9.982, 14.138], [1.572, 9.008, 22.962], [0.904, 4.731, 19.413], [2.715, 3.762, 23.381], [9.326, 10.286, 16.89], [4.783, 2.617, 18.418], [7.964, 3.753, 23.379], [4.154, 3.763, 21.855], [7.969, 7.256, 23.386], [6.817, 2.003, 22.956], [3.555, 5.917, 15.264], [9.073, 7.633, 16.9], [2.038, 3.127, 14.247], [1.569, 2.01, 22.957], [1.768, 3.384, 16.196], [0.273, 3.761, 23.331], [8.291, 9.004, 21.568], [0.592, 7.19, 17.219], [4.03, 7.637, 19.436], [9.408, 7.256, 21.86], [9.404, 3.756, 21.856], [0.32, 8.999, 21.378], [6.819, 5.505, 22.958], [1.579, 0.185, 19.115], [7.147, 7.048, 16.399], [2.721, 7.263, 23.388], [6.431, 1.999, 19.387], [7.76, 3.73, 15.36], [-0.304, 5.573, 18.126], [4.334, 0.413, 19.78], [5.568, 9.002, 21.374], [5.527, 7.256, 23.331], [3.014, 1.438, 18.434], [9.692, -0.023, 19.646], [5.523, 3.759, 23.329], [1.569, 5.511, 22.961], [2.598, 8.04, 17.494], [0.316, 2.004, 21.373], [3.708, 4.729, 13.663], [8.217, 5.255, 19.284], [5.567, 5.506, 21.373], [0.798, 9.215, 15.893], [0.317, 5.504, 21.375], [6.662, 8.205, 17.916], [7.33, 2.375, 17.672], [2.715, 0.262, 23.38], [8.288, 2.003, 21.565], [5.427, 5.951, 15.968], [0.278, 7.255, 23.336], [0.273, 0.26, 23.33], [7.011, 10.407, 19.182], [2.934, 9.544, 15.993], [7.291, 5.346, 17.563], [9.405, 0.255, 21.856], [8.668, 7.249, 19.724], [1.641, 5.711, 16.097], [2.391, 1.354, 16.528], [1.911, 3.283, 18.46], [-0.305, 10.042, 15.867], [4.004, 2.428, 13.104], [2.925, 7.387, 18.676], [8.516, 1.769, 16.148], [3.424, 7.938, 15.014], [9.351, 2.898, 12.015], [3.652, 4.064, 16.283], [9.011, 4.259, 15.347], [9.194, 5.553, 14.726], [10.08, 3.507, 15.858], [5.9, 3.863, 16.762], [0.438, 9.977, 19.234], [0.247, 8.712, 18.628], [9.843, 2.772, 10.736], [9.628, 3.875, 19.79], [3.232, 3.456, 13.668]]}, "notes_on_the_results": {"known_limit": "Where our DFT code holds a lanthanide's 4f shell in the core, it uses pslibrary's PAW files with an added f projector. That projector was set by agreement with VASP, so a repeat in VASP isn't wholly independent. "}, "run_times": ["melt and quench of 2 cells with the learned potential PET-MAD, 64 runs (164 atoms): 2,099 to 4,952 s each on 4 vCPUs (AMD EPYC, Intel Xeon).", "r²SCAN relaxation in our DFT code, 128 runs (164 atoms): 104 to 811 s each on 16 vCPUs (AMD EPYC, Intel Xeon).", "HSE06 single point in our DFT code, 4 runs (164 atoms): 453 to 1,046 s each on 16 vCPUs (AMD EPYC, Intel Xeon)."]}